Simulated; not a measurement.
{"formula": "Sc5AgIn6", "space_group": "Immm", "property": "electric field gradients and quadrupole couplings", "method": {"name": "r²SCAN", "program": "dft", "known_error": "In our tests on 74 crystals, none a known magnet or with a U, 83 quadrupole couplings lay typically 10% from the measured ones, but small ones can be far off, and in four salts with nearly degenerate d orbitals Fe's Mössbauer splittings were mostly 1.6 to 3 times too large."}, "notes": ["The gradients are for atoms at rest. Vzz is the tensor's principal value of largest size. A coupling is the size of eQVzz/h, for the isotope's tabulated quadrupole moment Q (Stone, IAEA, INDC(NDS)-0833, 2021). A site's number counts its element's sites in the structure's order.", "Spin–orbit coupling is left out, which can move the gradients at and beside In. In our tests it moved some heavy elements' by next to nothing, and Bi's in Bi₂Se₃ by over half.", "The gradients are those of the magnetic state, whose order, uneven filling of the orbitals or slight distortion can give a site a gradient or an asymmetry that the structure's symmetry forbids. Where it makes a site's atoms differ, the largest is given. An NQR line leaves out the hyperfine field of that order, which would split it.", "The remaining notes are on the crystal's structure and ground state.", "r²SCAN can give a metal moments that are too large, or that the real one lacks, and can choose the wrong order."], "caution": "Some of these results are doubtful; see the notes after them.", "structure": {"cell": {"a": 4.491, "b": 8.629, "c": 13.617}, "sites": [["Sc", "2a", 0, 0, 0], ["Sc", "4i", 0, 0, 0.3397], ["Sc", "4j", 0.5, 0, 0.1652], ["Ag", "2d", 0.5, 0, 0.5], ["In", "4h", 0, 0.2483, 0.5], ["In", "8l", 0, 0.2511, 0.1683]], "relaxed_in": "r²SCAN", "starting_structure": "a calculated one from the Alexandria database"}, "values": {"sites": {"Sc1": {"Vzz_1e21_V_per_m2": 2.07, "asymmetry": 0.04, "isotope": "45Sc", "quadrupole_coupling_size_MHz": 11.0, "highest_NQR_line_MHz": 2.35}, "Sc2": {"Vzz_1e21_V_per_m2": 0.46, "asymmetry": 0.04, "isotope": "45Sc", "quadrupole_coupling_size_MHz": 2.47, "highest_NQR_line_MHz": 0.529}, "Sc3": {"Vzz_1e21_V_per_m2": 1.34, "asymmetry": 0.75, "isotope": "45Sc", "quadrupole_coupling_size_MHz": 7.14, "highest_NQR_line_MHz": 1.44}, "Ag": {"Vzz_1e21_V_per_m2": -3.54, "asymmetry": 0.06}, "In1": {"Vzz_1e21_V_per_m2": 9.29, "asymmetry": 0.94, "Vzz_axis": "along a", "isotope": "115In", "quadrupole_coupling_size_MHz": 173, "highest_NQR_line_MHz": 26.7}, "In2": {"Vzz_1e21_V_per_m2": -14.0, "asymmetry": 0.52, "Vzz_axis": "at 48° to its shortest bond (to Sc)", "isotope": "115In", "quadrupole_coupling_size_MHz": 262, "highest_NQR_line_MHz": 42.6}}}, "ground_state": {"method": "r²SCAN", "program": "dft", "energy_above_hull_meV_per_atom": 42, "magnetic_order": "antiferromagnetic"}, "notes_on_the_results": {"notes": ["By Löwdin's projections, In1's p orbital along the axis of Vzz holds 0.73 electrons, and the two across it 0.89 each on average; In2's p orbital along the axis of Vzz holds 1.02 electrons, and the two across it 0.75 each on average. These counts move charge from anions to cations, so they compare only between sites with like neighbours, and to about 0.03 electron. In our tests such counts followed large changes of a gradient, but not always those of about 10%.", "At Sc1, Sc2, Sc3 and Ag, a coarser mesh of k-points may change the gradient by up to a quarter, or by 0.04 × 10²¹ V/m² where it is small.", "Where the asymmetry is near 1, Vzz's sign and axis say little."]}, "run_times": {"this_property": ["r²SCAN single point with electric field gradients, 2 runs (24 atoms, spin-polarised): 47 s (180 k-points) and 2.3 min (336 k-points) on 16 vCPUs (AMD EPYC).", "r²SCAN single point (24 atoms, 200 k-points, spin-polarised): 95 s on 16 vCPUs (AMD EPYC).", "Together these used 75 vCPU-minutes."]}}